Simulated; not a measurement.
{"formula": "K2Co3O6", "space_group": "C2", "property": "magnetic ordering temperature, exchange couplings and magnons", "method": {"name": "r²SCAN+U (U = 2.3 eV on Co) fit to collinear orders' energies, with a classical Monte Carlo", "program": "The DFT code and UppASD 6.0.2", "known_error": "On oxides and fluorides with a U it was mostly too low, and came within a quarter of the measured ordering temperature for 7 of 9 in our first test but only 1 of 11 in a second, where it gave 0.1 to 2 times the measured one, and it was far too high for a ferromagnetic iodide."}, "notes": ["These values belong to the calculated collinear order, which may well not be the real one, and another order would have others.", "The couplings are from the energies of collinear orders, with the relaxed crystal held. 21 runs were made, in cells of up to 44 atoms. The k-meshes have 18 to 45 points.", "The model leaves out anisotropy, which can hold a collinear order against a small gain.", "The Curie–Weiss temperature is much rougher than an ordering temperature, and can have the wrong sign where couplings compete.", "A coupling's neighbours are the number of such pairs that an atom of its first site has, on average.", "With the same couplings, quantum spins S would have mean-field and Curie–Weiss temperatures (S + 1)/S times as large as these classical ones.", "With a U the couplings and magnons may still be too strong. Classical spins order too low, which can hide that in the temperature.", "An element's sites are numbered as they come in the structure.", "The remaining notes are on the crystal's structure and ground state.", "The crystal's structure is within 0.1 Å of space group C2/m.", "In our tests on oxides, the gap in r²SCAN with a U missed measured ones by 0.5 eV on average, and was about as often too wide as too narrow.", "r²SCAN+U can choose the wrong magnetic order, or give one to a crystal that really has none.", "With a U, an order of the d orbitals can distort a crystal far more than it really does."], "caution": "Some of these results are doubtful; see the notes after them.", "structure": {"cell": {"a": 4.962, "b": 8.594, "c": 6.251, "beta": 105.01}, "sites": [["K", "2a", 0, 0, 0], ["K", "2a", 0, 0.3321, 0], ["Co", "2b", 0, 0.1691, 0.5], ["Co", "2b", 0, 0.5031, 0.5], ["Co", "2b", 0, 0.8354, 0.5], ["O", "4c", 0.217, 0.3376, 0.6589], ["O", "4c", 0.2166, 0.6673, 0.66], ["O", "4c", 0.223, 0.0026, 0.6595]], "relaxed_in": "r²SCAN+U (U = 2.3 eV on Co)", "starting_structure": "a calculated one, made by putting other elements into a structure from the Materials Project or the Crystallography Open Database and relaxing it with the learned potential PET-OMat"}, "values": {"neel_temperature_K": null, "mean_field_temperature_K": null, "curie_weiss_temperature_K": -38, "model_keeps_the_order": false, "magnon_bandwidth_meV": null, "mean_spins_with_what_they_induce_μB": {"Co2": 1.0}, "chief_couplings": [{"pair": "Co2–Co2", "distance_Å": 4.96, "neighbours": 2, "spins": "opposed", "J_meV": -1.72}, {"pair": "Co2–Co2", "distance_Å": 4.96, "neighbours": 2, "spins": "opposed", "J_meV": -1.65}, {"pair": "Co2–Co2", "distance_Å": 4.96, "neighbours": 2, "spins": "parallel", "J_meV": -1.52}]}, "ground_state": {"method": "r²SCAN+U", "program": "dft", "energy_above_hull_meV_per_atom": 25, "magnetic_order": "antiferromagnetic"}, "notes_on_the_results": {"notes": ["They are fitted to E = −Σ J e·e over pairs of unit vectors, so a positive J favours parallel spins. There are 7 couplings, out to 7.5 Å, which take in those of longer bonds. Of the couplings, 4 are too small to tell from none, and taken as none. The fit misses the energies by 0.09 meV per spin, where those energies span 6.9 meV per spin. So large a misfit could hide weak couplings that matter, so the results are rough.", "All of one atom's couplings add up to: Co2 +3.71 meV. In such a sum each counts as positive where it favours this order. In the model, parallel spins lie 6.7 meV per spin above this order, with the structure held.", "Cooled in UppASD, the model ends in a spiral or canted state, 0.60 meV per spin below this order. That gain is 24.4% of the cooled state's energy. In that state the Co2–Co2 pairs at 4.96 Å that are parallel in this order have a mean cosine of −0.38, and the Co2–Co2 pairs at 4.96 Å that are opposed in this order have a mean cosine of −0.56.", "In a classical Monte Carlo (UppASD) the cooled state orders at 5.9 K, against 19 K in mean field. Since that state isn't the collinear order that was calculated, neither of its temperatures is given as a value. In one direction its order has next to no stiffness, since its layers or chains are hardly coupled or since couplings cancel, and a lone layer or chain of such spins never quite orders. So the Monte Carlo's figure is only an estimate: the temperature at which the order spreads across the finite sample that was simulated, or across one of its layers. Whether and where the real crystal orders would depend on its anisotropy and on quantum fluctuations, which are left out.", "The remaining notes are on the crystal's structure and ground state.", "The crystal's relaxation began in space group C2/m with 11 atoms in the primitive cell, and didn't keep that symmetry.", "Another structure of this formula, one from our own calculations in space group C2/m too but with its atoms arranged differently, lies 10 meV per atom below the crystal."]}, "run_times": {"this_property": ["r²SCAN+U single point, 21 runs (spin-polarised): from 31 s (22 atoms, 45 k-points) to 4.2 min (44 atoms, 36 k-points) on 16 vCPUs (Intel Xeon), summing to 40 min.", "UppASD, classical Heisenberg Monte Carlo temperature scan with the model's ground state (2 spins and 6 couplings per cell, supercells of some thousands of spins): 56 s on 16 vCPUs (AMD EPYC).", "Together these used 11 vCPU-hours."]}}